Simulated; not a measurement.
{"formula": "BaPd2Si", "space_group": "Pnma", "property": "relaxed structure and formation energy", "method": {"name": "r²SCAN", "program": "dft", "known_error": "On alloys and other crystals with few anions or none in our tests, it missed measured formation enthalpies by 0.05 eV per atom and volumes by 1.5% on average. Its competing phases and elements may have used any of our builds. Put on one zero, their energies agreed within 0.13 meV per atom in nine of ten, but about one magnetic run in fifty ended in another state."}, "notes": ["A learned potential took the relaxation's first steps, and DFT finished it. No distortion of lower symmetry was looked for, except any that an order of spins or orbitals brings, so the crystal may be unstable against one.", "The hull is built from a list of measured and predicted phases of these elements, in the same method. Most of those were relaxed by a learned potential and then loosely by DFT, which in a few left the potential's cell as it was.", "In our tests the cohesive energies of 22 transition metals missed by 0.4 eV per atom on average, and a compound carries its elements' errors in proportion.", "The states at the Fermi level are averaged over about 0.1 eV.", "A label such as Pd1 counts that element's sites, in the structure's order.", "The formation energy is relative to bcc Ba, fcc Pd (ferromagnetic in r²SCAN, unlike the real metal; the moments lower that metal by about 10 meV per Pd atom) and diamond Si.", "Our list of phases has no other structure of this formula, so none was compared."], "structure": {"cell": {"a": 7.414, "b": 4.489, "c": 11.173}, "sites": [["Ba", "4c", 0.1571, 0.25, 0.1288], ["Pd", "4c", 0.097, 0.25, 0.4435], ["Pd", "4c", 0.1465, 0.25, 0.8056], ["Si", "4c", 0.45, 0.25, 0.8666]], "relaxed_in": "r²SCAN", "before_relaxation": {"source": "a calculated one from the Open Quantum Materials Database", "space_group": "Pnma", "cell": {"a": 7.452, "b": 4.507, "c": 11.17}, "sites": [["Ba", "4c", 0.1553, 0.25, 0.1279], ["Pd", "4c", 0.0995, 0.25, 0.4411], ["Pd", "4c", 0.1535, 0.25, 0.8074], ["Si", "4c", 0.4583, 0.25, 0.8654]]}}, "values": {"formation_energy_eV_per_atom": -0.75, "energy_above_hull_meV_per_atom": 4, "cohesive_energy_eV_per_atom": 4.48, "band_gap_eV": 0.0, "states_at_fermi_level_per_eV_per_atom": 0.28, "unenhanced_sommerfeld_coefficient_mJ_per_K2_per_mol_of_atoms": 0.66, "density_g_per_cm3": 6.76, "volume_Å3_per_atom": 23.24, "magnetic_order": "none", "dimensions_of_bonding": 3, "is_polar": false, "nearest_neighbours_Å": {"Pd–Si": 2.35, "Ba–Pd": 3.26}, "neighbours": {"Ba": "9 Pd at 3.26 to 3.61 Å and 5 Si (2 at 3.57, 1 at 3.65 and 2 at 3.68 Å)", "Pd1": "3 Si (1 at 2.39 and 2 at 2.43 Å), 2 Pd at 2.95 Å and 4 Ba (1 at 3.36, 1 at 3.54 and 2 at 3.56 Å) [2 more Pd at 3.32 Å]", "Pd2": "2 Si at 2.35 and 2.41 Å (144° apart), 5 Ba (2 at 3.26, 2 at 3.33 and 1 at 3.61 Å) and 2 Pd at 3.32 Å", "Si": "5 Pd at 2.35 to 2.43 Å [square pyramid]"}, "shortest_distances_of_other_pairs_Å": {"Si–Si": 3.8}, "lowest_mixture_of_other_formulas": [{"formula": "BaPd3Si", "space_group": "I4_1md", "share_of_atoms": 0.625, "formation_energy_eV_per_atom": -0.724, "structure_is_by_analogy": true}, {"formula": "BaPdSi", "space_group": "P2_13", "share_of_atoms": 0.375, "formation_energy_eV_per_atom": -0.803, "structure_is_from": "the Materials Project"}], "energy_above_that_mixture_meV_per_atom": 4}, "notes_on_the_results": {"notes": ["No lower state came from starting with parallel spins.", "It has no gap, as the valence and conduction bands overlap, by at least 0.30 eV."]}, "run_times": {"relaxation_and_ground_state": ["The learned potential PET-MAD, first guess at the structure, which DFT may not use (16 atoms): 15 s on 4 vCPUs (AMD EPYC).", "r²SCAN single point, 2 runs (16 atoms): 19 s (96 k-points, light settings) and 27 s (30 k-points, spin-polarised) on 4 vCPUs (AMD EPYC).", "r²SCAN single point, 3 runs (16 atoms): from 12 s (96 k-points, spin-polarised, light settings) to 14 s (240 k-points) on 16 vCPUs (AMD EPYC), summing to 38 s.", "r²SCAN relaxation (16 atoms, 120 k-points, 6 steps): 21 s on 16 vCPUs (AMD EPYC).", "r²SCAN single point with band energies, 4 runs (16 atoms, 126 k-points): from 13 s (bands at 40 k-points) to 31 s (bands at 384 k-points) on 16 vCPUs (AMD EPYC), summing to 78 s.", "Together these used 41 vCPU-minutes."]}}